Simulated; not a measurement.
{"formula": "C8H8BrN3O2S", "space_group": "P-1", "property": "orbital make-up of the electronic states", "method": {"name": "r²SCAN+rVV10, with Löwdin's projections of the states", "program": "our DFT code", "known_error": "In our tests on 61 crystals, our DFT code and VASP agreed within 0.05 eV on a centre and 1 point on a share nine times in ten, but another choice of orbitals often changes a share by 10 to 60% of itself, and typically moves a centre by 0.1 eV, or by 0.3 for an early metal's d and 0.7 for a metal's p."}, "notes": ["Our DFT code projects the states on free atoms' orbitals, made orthogonal by Löwdin's method, and our own script averages over energy, so counts and shares are approximate.", "A shell's centre is the mean energy of the middle 80% of its filled states, over all its element's atoms, and its marks are the means around their 10% and 90% points. Its count includes its share of the bonds, so a formally empty shell has one too.", "Energies are from the valence-band top, and states are counted down to −12 eV. A shell may have gaps between its marks, so its centre is a mean and needn't be a level. Weight in a distant band can pull a mark far out, and the centre too.", "The shares of the highest filled and the lowest empty state are means over any states that are degenerate with them. Those within 0.3 eV can differ, since a flatter band nearby can outweigh that state.", "The rest of the states lies in shells that aren't named, such as most elements' outer s, or in no orbital, as between the atoms.", "These states are calculated without spin–orbit coupling, which would split Br 4p.", "The remaining notes are on the crystal's structure and ground state.", "In a crystal of molecules, the gap in r²SCAN+rVV10 was typically 35 to 45% narrower than by G₀W₀ in our tests."], "caution": "Some of these results are doubtful; see the notes after them.", "structure": {"cell": {"a": 4.331, "b": 8.576, "c": 14.301, "alpha": 100.82, "beta": 91.37, "gamma": 103.8}, "sites": [["C", "2i", 0.0112, 0.0121, 0.2118], ["C", "2i", 0.0079, 0.8214, 0.7406], ["C", "2i", 0.011, 0.3061, 0.8867], ["C", "2i", 0.1629, 0.755, 0.2005], ["C", "2i", 0.1795, 0.9139, 0.2499], ["C", "2i", 0.1606, 0.0505, 0.8768], ["C", "2i", 0.1682, 0.2067, 0.9253], ["C", "2i", 0.3825, 0.5369, 0.3854], ["H", "2i", 0.0087, 0.3944, 0.4423], ["H", "2i", 0.0189, 0.4291, 0.9242], ["H", "2i", 0.2975, 0.6807, 0.2291], ["H", "2i", 0.2876, 0.9733, 0.9054], ["H", "2i", 0.3162, 0.184, 0.3707], ["H", "2i", 0.2189, 0.3663, 0.6721], ["H", "2i", 0.3924, 0.8855, 0.3645], ["H", "2i", 0.353, 0.5771, 0.7112], ["O", "2i", 0.1898, 0.7497, 0.7717], ["O", "2i", 0.3602, 0.9749, 0.3333], ["N", "2i", 0.1686, 0.3978, 0.3906], ["N", "2i", 0.1913, 0.2494, 0.3394], ["N", "2i", 0.3961, 0.4687, 0.6769], ["S", "2i", 0.3506, 0.7154, 0.4564], ["Br", "2i", 0.3986, 0.2845, 0.0463]], "relaxed_in": "r²SCAN+rVV10", "starting_structure": "a measured one from the Crystallography Open Database"}, "values": {"filled_shells": {"C 2p": {"electrons_per_atom": 2.5, "centre_eV": -5.4, "lower_mark_eV": -10.1, "upper_mark_eV": -1.2}, "H 1s": {"electrons_per_atom": 0.6, "centre_eV": -7.4, "lower_mark_eV": -10.9, "upper_mark_eV": -3.5}, "O 2p": {"electrons_per_atom": 4.7, "centre_eV": -4.3, "lower_mark_eV": -8.9, "upper_mark_eV": -1.2}, "N 2p": {"electrons_per_atom": 3.7, "centre_eV": -6.3, "lower_mark_eV": -10.8, "upper_mark_eV": -1.5}, "S 3p": {"electrons_per_atom": 4.4, "centre_eV": -1.69, "lower_mark_eV": -5.0, "upper_mark_eV": -0.6}, "Br 4p": {"electrons_per_atom": 5.0, "centre_eV": -2.29, "lower_mark_eV": -5.4, "upper_mark_eV": -0.7}}, "shares_within_0.3_eV_of_the_valence_band_top_percent": {"C 2p": 57, "Br 4p": 24, "O 2p": 15, "N 2p": 1, "S 3p": 1, "the rest": 1}, "shares_within_0.3_eV_of_the_conduction_band_bottom_percent": {"C 2p": 76, "O 2p": 11, "N 2p": 6, "H 1s": 1, "Br 4p": 1, "the rest": 5}, "shares_of_the_highest_filled_state_percent": {"C 2p": 58, "Br 4p": 25, "O 2p": 15, "the rest": 1}, "shares_of_the_lowest_empty_state_percent": {"C 2p": 75, "O 2p": 11, "N 2p": 6, "H 1s": 1, "Br 4p": 1, "the rest": 6}}, "ground_state": {"method": "r²SCAN+rVV10", "program": "our DFT code", "energy_above_hull_meV_per_atom": 258, "magnetic_order": "none"}, "notes_on_the_results": {"notes": ["What a shell has below the lowest energy that is counted, as in the 2s bands of N, O and F, is left out, so its count can be short. That limit may run through a band here, so the marks and centres of C 2p, H 1s and N 2p may depend on it.", "The remaining notes are on the crystal's structure and ground state.", "Its volume ends 5% smaller than in the measured structure from which it began. The calculation leaves out thermal and zero-point expansion."]}, "run_times": {"this_property": ["Our DFT code, r²SCAN+rVV10 single point with density of states (46 atoms, 54 k-points, 364-point k-mesh for the density of states): 82 s on 16 vCPUs (AMD EPYC)."]}}